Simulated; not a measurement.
{"formula": "K2LiSbI6", "space_group": "R3", "property": "electric field gradients and quadrupole couplings", "method": {"name": "r²SCAN+rVV10", "program": "dft", "known_error": "In our tests on 74 crystals, 83 quadrupole couplings of various elements lay typically 10% from the measured ones, and within 25% four times in five, though small ones can be far off."}, "notes": ["The gradients are for atoms at rest. Vzz is the tensor's principal value of largest size. A coupling is the size of eQVzz/h, for the isotope's tabulated quadrupole moment Q (Stone, IAEA, INDC(NDS)-0833, 2021). A site's number counts its element's sites in the structure's order.", "Spin–orbit coupling is left out, which can move the gradients at and beside Sb and I. In our tests it moved some heavy elements' by next to nothing, and Bi's in Bi₂Se₃ by over half.", "The remaining notes are on the crystal's structure and ground state.", "The gap of a halide in r²SCAN+rVV10 is typically 25 to 35% too narrow, by our tests.", "With spin–orbit coupling a gap in r²SCAN+rVV10 is usually too narrow, so it needn't be nearer the real one than the gap without."], "caution": "The crystal's structure or ground state is in some doubt; see the notes after the results.", "structure": {"cell": {"a": 8.283, "c": 19.975}, "sites": [["K", "3a", 0, 0, 0], ["K", "3a", 0, 0, 0.4915], ["Li", "3a", 0, 0, 0.2664], ["Sb", "3a", 0, 0, 0.7728], ["I", "9b", 0.0048, 0.5937, 0.5277], ["I", "9b", 0.0794, 0.3312, 0.3565]], "relaxed_in": "r²SCAN+rVV10", "starting_structure": "a calculated one from the Alexandria database"}, "values": {"sites": {"K1": {"Vzz_1e21_V_per_m2": 1.0, "asymmetry": 0.0, "isotope": "39K", "quadrupole_coupling_size_MHz": 1.46, "highest_NQR_line_MHz": 0.729}, "K2": {"Vzz_1e21_V_per_m2": 0.87, "asymmetry": 0.0, "isotope": "39K", "quadrupole_coupling_size_MHz": 1.26, "highest_NQR_line_MHz": 0.632}, "Li": {"Vzz_1e21_V_per_m2": 0.011, "asymmetry": 0.0, "isotope": "7Li", "quadrupole_coupling_size_MHz": 0.01, "highest_NQR_line_MHz": 0.005}, "Sb": {"Vzz_1e21_V_per_m2": 0.022, "asymmetry": 0.0, "isotope": "121Sb", "quadrupole_coupling_size_MHz": 0.294, "highest_NQR_line_MHz": 0.088}, "I1": {"Vzz_1e21_V_per_m2": 38.9, "asymmetry": 0.06, "Vzz_axis": "towards a neighbouring Sb", "isotope": "127I", "quadrupole_coupling_size_MHz": 647, "highest_NQR_line_MHz": 194}, "I2": {"Vzz_1e21_V_per_m2": 41.7, "asymmetry": 0.07, "Vzz_axis": "towards a neighbouring Sb", "isotope": "127I", "quadrupole_coupling_size_MHz": 693, "highest_NQR_line_MHz": 208}}}, "ground_state": {"method": "r²SCAN+rVV10", "program": "dft", "energy_above_hull_meV_per_atom": 41, "magnetic_order": "none"}, "notes_on_the_results": {"notes": ["By Löwdin's projections, I1's p orbital along the axis of Vzz holds 1.63 electrons, and the two across it 1.93 each on average; I2's p orbital along the axis of Vzz holds 1.61 electrons, and the two across it 1.93 each on average. These counts move charge from anions to cations, so they compare only between sites with like neighbours, and to about 0.03 electron. In our tests such counts followed large changes of a gradient, but not always those of about 10%.", "The remaining notes are on the crystal's structure and ground state.", "The crystal's relaxation moved far from the starting structure."]}, "run_times": {"this_property": ["r²SCAN+rVV10 single point with electric field gradients (10 atoms, 98 k-points): 28 s on 4 vCPUs (Intel Xeon).", "r²SCAN+rVV10 single point (10 atoms, 98 k-points): 59 s on 4 vCPUs (Intel Xeon).", "Together these used 5.8 vCPU-minutes."]}}